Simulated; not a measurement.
{"formula": "LiEuPS4", "space_group": "I4_1/acd", "property": "lattice thermal conductivity", "of": {"temperature_K": 600}, "method": {"name": "the phonons' Boltzmann equation with three-phonon, four-phonon and isotope scattering but none by spins, and wave-like tunnelling between branches, on forces from r²SCAN", "program": "The DFT code, phono3py 4.13 and FourPhonon 1.3, with our own scripts for the force constants", "known_error": "In our tests near 300 K, some in PBEsol, crystals that were too anharmonic for this method or had imaginary modes came out at 0.3 to 4 times the measured value."}, "notes": ["The forces are those of the ferromagnetic state that was calculated, at 0 K. Heat that the spins carry is left out, and so is their scattering of phonons. That scattering would lower the lattice's part, above all where the spins are disordered. In our test at 300 K, MnF₂, MnO and MnTe, and NiO and Fe₂O₃ with a U, came out at 0.7 to 1.4 times their measured conductivities, but Cr₂O₃ at 3.4 times.", "An element's sites are numbered in the order in which the structure lists them.", "Wavevectors q are in the reciprocal axes of the conventional cell.", "The remaining notes are on the crystal's structure and ground state.", "r²SCAN can make the volume of a compound of divalent Eu 5% too small.", "r²SCAN puts europium's filled 4f states too high, so the real gap may be much wider than r²SCAN's.", "r²SCAN can choose the wrong magnetic order, or give one to a crystal that really has none."], "caution": "Some of these results are doubtful; see the notes after them.", "structure": {"origin_choice": 2, "cell": {"a": 11.451, "c": 19.928}, "sites": [["Li", "16e", 0.2168, 0, 0.25], ["Eu", "8a", 0, 0.25, 0.375], ["Eu", "8b", 0, 0.25, 0.125], ["P", "16e", 0.4658, 0, 0.25], ["S", "32g", 0.0669, 0.0027, 0.3347], ["S", "32g", 0.101, 0.1162, 0.5025]], "relaxed_in": "r²SCAN", "starting_structure": "a measured one from the Crystallography Open Database"}, "values": {"conductivity_W_per_m_K": null}, "ground_state": {"method": "r²SCAN", "program": "dft", "energy_above_hull_meV_per_atom": 0, "magnetic_order": "ferromagnetic", "kind_of_order_is_decided_in_this_method": false}, "notes_on_the_results": {"notes": ["The conductivity isn't settled, since at 600 K the calculated widths of its phonons are on average 8.1% of their frequencies, and we trust this perturbation theory only up to 8%. The fitted force constants give no imaginary phonon.", "The solution itself came to 0.69 W/(m K), as a mean over directions. That and the figures below may be far off, and count as no values. In our tests, crystals that were too anharmonic mostly came out at 0.4 to 0.9 times their measured conductivities, but CuI at 4 times. The force constants were fitted to the forces in 26 randomly displaced supercells, with Born charges found by perturbation theory with PBEsol+U, on the crystal as relaxed in that, with a U of 8.8 eV on Eu.", "By direction, the solution came to 0.75 W/(m K) in the plane of a and b, and 0.57 along c.", "The heat capacity is 1.70 MJ/(m³ K). In displacements as large as classical thermal motion's, the cubic forces are 27% of the harmonic ones. The strongest bonds set that figure, which says little of a loosely held atom. Over all the modes, most of which carry little heat, the phonons' widths are on average 8.1% of their frequencies. Four-phonon collisions make 14% of the scattering of those that carry the heat.", "Half of the heat is carried by phonons below 25 cm⁻¹, and nine tenths below 63, in a spectrum that reaches 582 and whose widest gap runs from 467 to 545. Half is carried by free paths of over 25 nm, in modes that hold 0.21% of the heat capacity. Half is carried by phonons that are faster than 2.0 km/s, and half by those that live longer than 9.5 ps. These medians follow whichever modes still carry the heat, so more scattering can raise them.", "By frequency, in steps of 20 cm⁻¹ from zero, the shares of the heat are 31, 49, 9, 3, 2 and 1%, with 5% above 120. By branch, counted from the lowest at each wavevector, the first 6 carry 30, 23, 26, 1, 5 and 1%, and the other 162 together 14%.", "These are the 8 modes with the largest shares of the heat on this mesh of 150 wavevectors, each with its number of equivalent wavevectors, its frequency, speed and lifetime, and their joint share: branch 1 at q = (1/5, 0, 0), ×4, 12 cm⁻¹, 2.0 km/s, 75 ps, 10.6%; branch 3 at q = (1/5, 0, 0), ×4, 23 cm⁻¹, 3.8 km/s, 16 ps, 7.6%; branch 3 at q = (1/5, 0, 1/3), ×8, 30 cm⁻¹, 3.4 km/s, 9.3 ps, 5.9%; branch 3 at q = (0, 0, 1/3), ×2, 22 cm⁻¹, 3.8 km/s, 20 ps, 4.7%; branch 2 at q = (1/5, 0, 0), ×4, 13 cm⁻¹, 2.1 km/s, 28 ps, 4.4%; branch 2 at q = (1/5, 0, 1/3), ×8, 18 cm⁻¹, 2.1 km/s, 17 ps, 4.3%; branch 1 at q = (1/5, 0, 1/3), ×8, 17 cm⁻¹, 2.0 km/s, 19 ps, 4.2%; branch 3 at q = (1/5, 1/5, 0), ×4, 31 cm⁻¹, 3.4 km/s, 9.8 ps, 3.3%. The modes nearest Γ also stand for the longer waves that the mesh misses, so their shares, and those of the lowest frequencies, depend on the mesh.", "It would be 12% higher without four-phonon scattering, the same with one isotope of each element, and 1% higher by relaxation times. Tunnelling between modes gives 33% of it, or 0.23 W/(m K), which is left out of the shares of the heat above. Our own correction for the longest sound waves, which phono3py's mesh samples poorly, gives 15% of the conductivity. In grains of 100 nm, whose walls scatter every phonon, it is 0.56 W/(m K), or 81% as much. That includes 0.23 W/(m K) of tunnelling, which was calculated again with the walls' scattering added to the modes' widths. Of the heat in those grains, tunnelling aside, half is carried below 29 cm⁻¹ and nine tenths below 92, and the lowest three branches carry 72%. With tunnelling, the conductivity within such a grain is 0.61 W/(m K) along a, 0.61 along b and 0.46 along c. Tunnelling isn't calculated again for the mean values without four-phonon scattering and with one isotope of each element, but is held at 0.23 W/(m K).", "By the fitted force constants, the lowest optical mode at Γ is 42 cm⁻¹, moving the atoms mostly perpendicular to c, with 75% of its kinetic energy on Eu (42% on Eu1 and 33% on Eu2) and 20% on S (13% on S1); and the lowest mode of the waves that double the cell, at the zone-boundary point q = (0, 0, 1), is 28 cm⁻¹, moving the atoms mostly perpendicular to c, with 60% of its kinetic energy on Eu (35% on Eu1 and 25% on Eu2) and 31% on S (16% on S2 and 15% on S1). Under 40 cm⁻¹ the fit can be off by tens of cm⁻¹, and can hide a weak instability. A mode can be low because its atoms are heavy, so these shares needn't show which atom is held most loosely.", "At 600 K its phonons are strongly damped. Heat then also shifts their frequencies, which is left out, and can change the value by a third or more.", "A separate calculation of its harmonic spectrum, by frozen waves, found no imaginary mode at its own wavevectors.", "The remaining notes are on the crystal's structure and ground state.", "The magnetic order is undecided, since the lowest states are too close to rank with confidence."]}, "run_times": {"this_property": ["Drawing of randomly displaced supercells: 7 s on 4 vCPUs (Intel Xeon).", "r²SCAN single point, 30 runs (spin-polarised): from 2.1 min (280 atoms, 1 k-point) to 12 min (280 atoms, 4 k-points) on 16 vCPUs, summing to 2.1 h.", "PBEsol+U single point (56 atoms, 2×2×2 k-mesh, spin-polarised): 27 s on 4 vCPUs (Intel Xeon).", "PBEsol+U single point (56 atoms, 32 k-points, spin-polarised): 44 s on 16 vCPUs (Intel Xeon).", "PBEsol+U relaxation (56 atoms, 2×2×2 k-mesh, spin-polarised, 5 steps): 27 s on 16 vCPUs (AMD EPYC).", "PBEsol+U single point with band energies, 3 runs (56 atoms, 32 k-points, spin-polarised): from 45 s (bands at 14 k-points) to 69 s (bands at 31 k-points) on 16 vCPUs (AMD EPYC), summing to 2.8 min.", "PBEsol+U DFPT permittivity and Born charges with their ground state (56 atoms, 16 k-points, further k-points of its own for the field's response, spin-polarised): 2.1 min on 16 vCPUs (AMD EPYC).", "phono3py and FourPhonon, phonon Boltzmann transport with three-phonon scattering and randomly sampled four-phonon processes, after a fit of force constants to given forces (56 atoms, 150 three-phonon q-points): 11 min on 16 vCPUs (AMD EPYC).", "Together these used 39 vCPU-hours."]}}